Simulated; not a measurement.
{"formula": "Hf2TaIr", "space_group": "P4/mmm", "property": "plasma frequency and Fermi velocity", "method": {"name": "r²SCAN", "program": "The DFT code and BoltzTraP2 26.3.1", "known_error": "In our tests on 28 metals, its plasma frequencies missed the measured ones by 13% in the median and were mostly too high, most of all in the magnets Fe and FeSn, at 1.7 and 2.6 times the measured."}, "notes": ["BoltzTraP2 interpolated the bands from 252 irreducible k-points. The sums over the Fermi surface are at 300 K, without spin–orbit coupling. The plasma frequency is Drude's, unscreened. All electrons are taken to have one mean free path λ, which isn't calculated. Correlations that make electrons heavier are left out."], "structure": {"cell": {"a": 3.267, "c": 6.951}, "sites": [["Hf", "2g", 0, 0, 0.2656], ["Ta", "1c", 0.5, 0.5, 0], ["Ir", "1d", 0.5, 0.5, 0.5]], "relaxed_in": "r²SCAN", "starting_structure": "a calculated one from the Alexandria database"}, "values": {"plasma_frequency_eV": 4.74, "rms_fermi_velocity_1e5_m_per_s": 4.59, "resistivity_times_mean_free_path_1e-16_ohm_m2": 11.2, "lowest_plasma_frequency_eV": 2.99, "highest_plasma_frequency_eV": 5.41, "resistivity_times_mean_free_path_along_best_axis_1e-16_ohm_m2": 8.76, "resistivity_times_mean_free_path_along_worst_axis_1e-16_ohm_m2": 24.6}, "ground_state": {"method": "r²SCAN", "program": "dft", "energy_above_hull_meV_per_atom": 113, "magnetic_order": "none"}, "notes_on_the_results": {"notes": ["The plasma frequency is 5.41 eV in the ab plane and 2.99 along c, with a root mean square of 4.74. On their own k-mesh, these sums have 0.76 states per eV and atom at the Fermi level.", "The resistivity times λ is 8.76 × 10⁻¹⁶ Ω m² in the ab plane and 24.6 along c, with a harmonic mean of 11.2."]}, "run_times": {"this_property": ["r²SCAN single point with band energies, 3 runs (4 atoms, 576 k-points): from 10 s (bands at 105 k-points) to 20 s (bands at 320 k-points) on 4 vCPUs (Intel Xeon), summing to 43 s.", "BoltzTraP2, band interpolation and Boltzmann transport, 2 runs (4 atoms, 6 bands): 6 s (105 irreducible k-points) and 7 s (252 irreducible k-points) on 4 vCPUs (Intel Xeon).", "Together these used 3.7 vCPU-minutes."]}}